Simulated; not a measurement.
{"formula": "Mn", "space_group": "P4_132", "property": "dilute substitutional solute", "of": {"solute": "Sn"}, "method": {"name": "r²SCAN supercell, relaxed in a fixed cell and corrected for its strain", "program": "dft", "known_error": "In pure non-magnetic metals, plain r²SCAN missed 22 measured heats of solution by 0.13 eV on average and up to 0.5, 32 changes of volume by 0.6 Å³ and up to 3.8, with transition metals' the worst, and 18 bindings with a vacancy by 0.07 eV and up to 0.2, and all three heats at saturation were 0.3 to 0.7 eV too high; no magnet was checked in this functional."}, "notes": ["An element's sites are numbered in the order in which the structure lists them.", "The remaining notes are on the crystal's structure and ground state.", "A real form can lie above another if it is made at high pressure or temperature. DFT can also misrank two forms, as r²SCAN puts rutile above anatase, and hcp Co above bcc.", "r²SCAN can give a metal moments that are too large, or that the real one lacks, and can choose the wrong order.", "r²SCAN's large moments on Mn made several metals' volumes over 5% too large in our tests."], "caution": "The crystal's structure or ground state is in some doubt; see the notes after the results.", "values": {"replaces": "Mn", "site": ["Mn", "12d", 0.125, 0.1975, 0.4475], "heat_of_solution_from_its_element_eV": -0.33, "the_same_with_the_replaced_atom_put_in_its_reference_form_eV": -0.35, "heat_of_solution_at_saturation_eV": null, "change_of_volume_Å3_per_solute_atom": 6.3}, "structure": {"cell": {"a": 6.586}, "sites": [["Mn", "8c", 0.0594, 0.0594, 0.0594], ["Mn", "12d", 0.125, 0.1975, 0.4475]], "relaxed_in": "r²SCAN", "starting_structure": "a measured one from the Crystallography Open Database"}, "ground_state": {"method": "r²SCAN", "program": "dft", "energy_above_hull_meV_per_atom": 21, "magnetic_order": "antiferromagnetic"}, "notes_on_the_results": {"notes": ["One atom of Sn took the place of one of Mn in an antiferromagnetic supercell of 60 atoms that repeats every 9.3 Å, and the atoms were relaxed in the fixed cell. Each of three unlike sites was calculated.", "Its heat of solution on Mn2 is −0.33 eV, counted from grey Sn (space group Fd-3m), so dissolving it gives off heat. The heat would be 0.14 eV on Mn2 and 0.47 eV on Mn1. At saturation the heat on Mn2 is −0.11 eV, with a chemical potential, counted from the element at 0 K, of −0.22 eV for Sn, in equilibrium with elemental Mn and solid Mn₃Sn (structure by analogy). That heat depends on how stable solid Mn₃Sn really is, for which only a predicted structure was used. The host lies 20 meV per atom above the reference form of its element. The replaced atom is counted as joining the host itself, but the solute's chemical potential at saturation is the one beside that form, so where a compound sets it, that heat is lower than it would be beside the host. r²SCAN puts grey tin about 0.1 eV too low beside the metal, which raises a heat that is counted from it. The heat at saturation isn't settled for this form of the host, and is only for information.", "With the Sn on Mn2, relaxing moves the nearest atoms: 12 Mn by 0.06 Å outwards on average. The Sn ends 0.02 Å off the site, and as nearest neighbours has 12 Mn at 2.74 to 2.90 Å. By the cell's stress and the host's bulk modulus, each atom of Sn would swell the crystal by 6.3 Å³, or 44% of a mean atom's volume. The Sn itself has next to no moment. The cell has a net moment of 5.28 μB.", "On Mn2 the Sn would change the volume by +10.3 Å³, and has 12 Mn at 2.74 to 2.89 Å. On Mn1 it would change the volume by +13.0 Å³, and has 12 Mn at 2.57 to 2.86 Å.", "No site between the atoms was calculated. Each cell was relaxed again after the Sn had been pushed 0.3 Å off its place, so that no symmetry could hold it. That gained no more than 0.02 eV. A lower form may still have been missed. Zero-point motion and the entropy of vibrations are left out.", "The remaining notes are on the crystal's structure and ground state.", "Its volume ends 13% larger than in the measured structure from which it began, which is beyond the usual error.", "The crystal lies 21 meV per atom above another structure of this formula, in space group Im-3m.", "A non-collinear magnetic order, of which none was calculated, is likely to be lower.", "In its magnetic order, a distortion strains the crystal by up to 0.9% and shifts atoms by up to 0.04 Å, which is averaged out in the structure that is given."]}, "run_times": {"this_property": ["Choice of a supercell: 2 s on 16 vCPUs (AMD EPYC).", "r²SCAN single point (20 atoms, 540 k-points, spin-polarised): 2.2 min on 16 vCPUs (AMD EPYC).", "r²SCAN single point, 5 runs (spin-polarised): from 1.7 min (20 atoms, 540 k-points) to 17 min (60 atoms, 180 k-points) on 16 vCPUs (AMD EPYC), summing to 40 min.", "r²SCAN relaxation in a fixed cell, 9 runs (60 atoms, 18 k-points, spin-polarised): from 1.7 min (4 steps) to 4.8 min (6 steps) on 16 vCPUs (AMD EPYC), summing to 26 min.", "Together these used 18 vCPU-hours.", "Its runs, timed or not, include those on the perfect crystal, but not any shared ones behind its elements' energies and its competing phases."]}}